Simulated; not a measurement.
{"formula": "CuMnO2", "space_group": "C2/m", "property": "relaxed structure and ground state", "method": {"name": "HSEsol", "program": "dft", "in_general": "The crystal is relaxed with density functional theory in a plane-wave PAW code, using HSEsol, a hybrid of PBEsol with a quarter of exact exchange at short range, with spin. DFT starts from a learned potential's guess (PET-MAD or PET-OMat) where that lies near the starting structure, and from the starting structure too where the guess goes far. A few collinear magnetic orders are tried wherever a moment survives, and the relaxation keeps the starting symmetry unless such an order lowers it. All this is at 0 K, for perfectly ordered crystals, without zero-point energy, spin–orbit coupling, a Hubbard U or long-range dispersion forces. Here r²SCAN relaxes each crystal first and searches its magnetic orders. HSEsol then relaxes it again on a coarser k-mesh, and its energy is corrected to the usual mesh by the change that r²SCAN shows between the two. In HSE06, where we tested it, that leaves an error of about 2 meV per atom in an insulator, and up to 20 in a metal. Where both functionals give a crystal no moments and a gap of over 0.15 eV, and r²SCAN shows that the coarser mesh displaces its structure, that is corrected in the same way.", "caveats": ["HSEsol keeps HSE06's screening length, which HSE06's authors chose partly by its agreement with 13 solids' measured band gaps, and this crystal may have been among them."]}, "structure": {"cell": {"a": 5.578, "b": 2.849, "c": 5.824, "beta": 104}, "sites": [["Cu", "2a", 0, 0, 0], ["Mn", "2d", 0, 0.5, 0.5], ["O", "4i", 0.0915, 0, 0.3217]], "relaxed_in": "HSEsol", "starting_structure": "a calculated one from the Materials Project", "before_relaxation": {"space_group": "C2/m", "cell": {"a": 5.575, "b": 2.893, "c": 5.875, "beta": 103.97}, "sites": [["Cu", "2a", 0, 0, 0], ["Mn", "2d", 0, 0.5, 0.5], ["O", "4i", 0.095, 0, 0.32]]}}, "values": {"volume_Å3_per_atom": 11.23, "density_g_per_cm3": 5.56, "formation_energy_eV_per_atom": -1.479, "band_gap_eV": 2.22, "least_direct_gap_eV": 2.63, "magnetic_order": "antiferromagnetic", "net_spin_moment_μB_per_formula_unit": 0.0, "largest_atomic_spin_moment_μB": 3.28}, "notes_on_the_results": {"notes": ["Relaxed CuMnO₂: space group C2/m, 4 atoms in the primitive cell, 11.23 Å³ per atom, 5.56 g/cm³", "Neighbours: Cu has 2 O at 1.82 Å (180° apart) and 2 Cu at 2.85 Å. Mn has 6 O (4 at 1.90 and 2 at 2.26 Å) [MnO₆ octahedron, uneven bonds, angles 83 to 97°]. O has 1 Cu at 1.82 Å and 3 Mn (2 at 1.90 and 1 at 2.26 Å). The shortest Mn–Mn distance is 2.85 Å and Cu–Mn 3.24 Å.", "Formation energy: −1.479 eV per atom, from fcc Cu (space group Fm-3m), antiferromagnetic δ-Mn (space group Im-3m, not its usual form) and O₂ molecules.", "Magnetism: antiferromagnetic, with no net moment. Spins are opposed in all of the Mn–Mn pairs at 2.85 Å and in half at 3.13 Å. The spins form alternating (110) layers, 2.5 Å apart. The moments within atomic spheres, whose radii are about 0.4 of each atom's shortest bond and so grow with it, are Mn ±3.28, O ±0.04 μB. r²SCAN searched the magnetic orders from nine collinear starts, and its best with opposed spins was then relaxed in HSEsol, as were parallel spins. In HSEsol it lies 48 meV per Mn below them. In r²SCAN itself, the best order with opposed spins lies 49 meV per Mn below parallel spins.", "r²SCAN had relaxed the crystal to 11.45 Å³ per atom.", "Band gap (HSEsol): 2.22 eV, indirect. The least direct gap is 2.63 eV. That is in the zone of the magnetic cell, which is twice as large as the crystal's primitive cell and folds its bands. On this structure r²SCAN's gap is 0.99 eV, and its least direct gap is 1.23 eV."]}, "run_times": {"this_calculation": ["r²SCAN single point, 19 runs (spin-polarised): from 4 s (4 atoms, 192 k-points) to 23 s (8 atoms, 96 k-points) on 4 vCPUs, summing to 3.4 min.", "r²SCAN single point, 3 runs (spin-polarised): from 5 s (16 atoms, 100 k-points, light settings) to 14 s (8 atoms, 420 k-points) on 16 vCPUs (AMD EPYC), summing to 28 s.", "r²SCAN relaxation (4 atoms, 384 k-points, spin-polarised, 7 steps): 11 s on 4 vCPUs (Intel Xeon).", "r²SCAN relaxation (8 atoms, 216 k-points, spin-polarised, 5 steps): 9 s on 16 vCPUs (AMD EPYC).", "HSEsol single point, 4 runs (spin-polarised): from 34 s (4 atoms, 192 k-points) to 1.8 min (8 atoms, 96 k-points) on 16 vCPUs, summing to 5.1 min.", "PBEsol+U single point, 4 runs (spin-polarised): from 3 s (4 atoms, 50 k-points) to 4 s (8 atoms, 32 k-points) on 4 vCPUs (Intel Xeon), summing to 14 s.", "PBEsol+U search for the lowest filling of the orbitals, 2 runs (spin-polarised, light settings): 2 s (4 atoms, 50 k-points) and 3 s (8 atoms, 32 k-points) on 4 vCPUs (Intel Xeon).", "HSEsol relaxation, 2 runs (spin-polarised, 6 steps): 2.4 min (4 atoms, 192 k-points) and 8.4 min (8 atoms, 96 k-points) on 16 vCPUs.", "r²SCAN single point with band energies, 2 runs (8 atoms, 480 k-points, spin-polarised): 14 s (bands at 38 k-points) and 27 s (bands at 347 k-points) on 16 vCPUs (Intel Xeon).", "HSEsol single point with band energies (8 atoms, 72 k-points, bands at 6 k-points, spin-polarised): 2.6 min on 16 vCPUs (Intel Xeon).", "Together these used 5.5 vCPU-hours."]}}